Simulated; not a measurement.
{"material": "amorphous Si₀.₇Ge₀.₃O₂ on 4H-SiC", "family": "amorphous insulators on GaN and silicon carbide", "design": {"channel": "4H-SiC", "host": "Si", "guest": "Ge", "share": 0.3, "nitrogen": 0}, "what": "one periodic stack of amorphous Si₀.₇Ge₀.₃O₂ and 4H-SiC(0001), with two interfaces", "formula": "C120Ge11H24O84Si145", "method": "Quenched from the melt with the learned potential PET-MAD, and partly relaxed in r²SCAN with the channel's inner planes held. The barriers use this stack's line-up, HSE06 edges for the channel, and dielectric-dependent PBE0 edges for the vibrating glass. The channel is two mirrored halves, whose backs are capped with hydrogen and face each other across a gap.", "check_against_measurements": {"summary": "Barriers for holes were compared with 18 photoemission values from three groups, mostly of simple oxides on GaN. A change of insulator within one group's values was 0.63 eV off, against 1.03 eV for predicting no change, but among the metal oxides alone it was hardly better than predicting no change. Barriers for electrons failed the same check (1.6 eV off, no better than no change), and oxynitrides, the interface's own dipole and the other properties are unchecked.", "properties": {"barrier for holes": {"bar": "missed, with an error in a change of 0.63 eV, where 0.5 was allowed and predicting no change gives 1.03", "least_change_taken_as_resolved": "0.65 eV"}}, "failed": {"barrier for electrons": "an error in a change of 1.63 eV, against a bar of 0.50 and 1.60 for predicting no change"}}, "known_limit": "Against 12 measured cases on GaN and SiC, ten of this method's conduction edges were within about 0.8 eV, as often high as low. MgO's was about 3 eV too low, and that of an oxide of Al and Ti 1.5 eV too high. So a change in the barrier for electrons between insulators was no better than predicting none.", "caveats": ["By our own rule, a cell is partly crystallised if its cations' strongest Bragg peak is over half a perfect crystal's. Glassy ones have 0.15 to 0.4 of it, and some lie between.", "The hybrid's gaps of these glasses can miss those of real films by about 2 eV either way. Silica's is 9.9 eV against a measured 8.9 (Afanas'ev and Stesmans, 2000), and MgO's barriers on GaN are 2.3 eV for holes and 0.1 for electrons, against a measured 1.2 and 2.8 (Supardan and colleagues, 2019)."], "against_photoemission": "This very pair wasn't compared. In the check's SiO₂ on 4H-SiC, the insulator's conduction edge over the channel's valence edge is 0.13 eV above one group's measured value, and the barrier for holes is 0.88 eV above one group's measured value. This design may miss by another amount.", "quench_ps": 13.8, "partly_crystallised": false, "strongest_bragg_peak_of_the_cations": 0.292, "barriers_ev": {"electrons": 1.659, "holes": 3.359}, "r2scan_gap_at_one_k_point_ev": 3.055, "largest_force_left_ev_angstrom": 0.055, "structure_from_learned_potential": {"lattice_angstrom": [[9.228, 5.328, 0.0], [-9.228, 5.328, 0.0], [0.0, 0.0, 47.021]], "sites_fractional": [["Si", 0.0085, 0.5064, 0.5847], ["Si", 0.1647, 0.837, 0.5813], ["Si", 0.9974, 0.9991, 0.5872], ["Si", 0.1649, 0.3312, 0.5824], ["Si", 0.3328, 0.665, 0.5811], ["Si", 0.3344, 0.1698, 0.5823], ["Si", 0.497, 0.4983, 0.5807], ["Si", 0.662, 0.8284, 0.5817], ["Si", 0.4898, 0.9949, 0.5845], ["Si", 0.6691, 0.3343, 0.5837], ["Si", 0.8267, 0.6642, 0.5817], ["Si", 0.8309, 0.167, 0.5827], ["C", 0.1676, 0.6699, 0.5689], ["C", 0.3321, 0.0024, 0.5688], ["C", 0.1629, 0.1629, 0.5705], ["C", 0.3303, 0.497, 0.5684], ["C", 0.4984, 0.8344, 0.5696], ["C", 0.5024, 0.3341, 0.5693], ["C", 0.6629, 0.6646, 0.5672], ["C", 0.8326, 0.9989, 0.5712], ["C", 0.6609, 0.1631, 0.5708], ["C", 0.8372, 0.5006, 0.5707], ["C", 0.9953, 0.834, 0.5706], ["C", 0.9993, 0.3354, 0.5701], ["Si", 0.1663, 0.6669, 0.5291], ["Si", 0.3337, 0.0006, 0.529], ["Si", 0.1652, 0.1651, 0.5298], ["Si", 0.3327, 0.4993, 0.5287], ["Si", 0.4999, 0.834, 0.5293], ["Si", 0.5008, 0.3334, 0.5292], ["Si", 0.666, 0.6663, 0.5283], ["Si", 0.8339, 0.9997, 0.53], ["Si", 0.6649, 0.1656, 0.5299], ["Si", 0.8344, 0.4999, 0.5298], ["Si", 0.9989, 0.8342, 0.5298], ["Si", 0.9999, 0.3342, 0.5296], ["C", 0.1667, 0.5, 0.516], ["C", 0.3333, 0.8333, 0.516], ["C", 0.1667, 1.0, 0.516], ["C", 0.3333, 0.3333, 0.516], ["C", 0.5, 0.6667, 0.516], ["C", 0.5, 0.1667, 0.516], ["C", 0.6667, 0.5, 0.516], ["C", 0.8333, 0.8333, 0.516], ["C", 0.6667, 1.0, 0.516], ["C", 0.8333, 0.3333, 0.516], ["C", 0.0, 0.6667, 0.516], ["C", 0.0, 0.1667, 0.516], ["Si", 0.1667, 0.5, 0.4757], ["Si", 0.3333, 0.8333, 0.4757], ["Si", 0.1667, 1.0, 0.4757], ["Si", 0.3333, 0.3333, 0.4757], ["Si", 0.5, 0.6667, 0.4757], ["Si", 0.5, 0.1667, 0.4757], ["Si", 0.6667, 0.5, 0.4757], ["Si", 0.8333, 0.8333, 0.4757], ["Si", 0.6667, 1.0, 0.4757], ["Si", 0.8333, 0.3333, 0.4757], ["Si", 0.0, 0.6667, 0.4757], ["Si", 0.0, 0.1667, 0.4757], ["C", 0.1667, 0.6667, 0.4623], ["C", 0.3333, 0.0, 0.4623], ["C", 0.1667, 0.1667, 0.4623], ["C", 0.3333, 0.5, 0.4623], ["C", 0.5, 0.8333, 0.4623], ["C", 0.5, 0.3333, 0.4623], ["C", 0.6667, 0.6667, 0.4623], ["C", 0.8333, 0.0, 0.4623], ["C", 0.6667, 0.1667, 0.4623], ["C", 0.8333, 0.5, 0.4623], ["C", 0.0, 0.8333, 0.4623], ["C", 0.0, 0.3333, 0.4623], ["Si", 0.1667, 0.6667, 0.4222], ["Si", 0.3333, 0.0, 0.4222], ["Si", 0.1667, 0.1667, 0.4222], ["Si", 0.3333, 0.5, 0.4222], ["Si", 0.5, 0.8333, 0.4222], ["Si", 0.5, 0.3333, 0.4222], ["Si", 0.6667, 0.6667, 0.4222], ["Si", 0.8333, 0.0, 0.4222], ["Si", 0.6667, 0.1667, 0.4222], ["Si", 0.8333, 0.5, 0.4222], ["Si", 0.0, 0.8333, 0.4222], ["Si", 0.0, 0.3333, 0.4222], ["C", 1.0, 0.5, 0.4089], ["C", 0.1667, 0.8333, 0.4089], ["C", 0.0, 0.0, 0.4089], ["C", 0.1667, 0.3333, 0.4089], ["C", 0.3333, 0.6667, 0.4089], ["C", 0.3333, 0.1667, 0.4089], ["C", 0.5, 0.5, 0.4089], ["C", 0.6667, 0.8333, 0.4089], ["C", 0.5, 1.0, 0.4089], ["C", 0.6667, 0.3333, 0.4089], ["C", 0.8333, 0.6667, 0.4089], ["C", 0.8333, 0.1667, 0.4089], ["Si", 1.0, 0.5, 0.3686], ["Si", 0.1667, 0.8333, 0.3686], ["Si", 0.0, 0.0, 0.3686], ["Si", 0.1667, 0.3333, 0.3686], ["Si", 0.3333, 0.6667, 0.3686], ["Si", 0.3333, 0.1667, 0.3686], ["Si", 0.5, 0.5, 0.3686], ["Si", 0.6667, 0.8333, 0.3686], ["Si", 0.5, 1.0, 0.3686], ["Si", 0.6667, 0.3333, 0.3686], ["Si", 0.8333, 0.6667, 0.3686], ["Si", 0.8333, 0.1667, 0.3686], ["C", 0.1667, 0.6667, 0.3552], ["C", 0.3333, 0.0, 0.3552], ["C", 0.1667, 0.1667, 0.3552], ["C", 0.3333, 0.5, 0.3552], ["C", 0.5, 0.8333, 0.3552], ["C", 0.5, 0.3333, 0.3552], ["C", 0.6667, 0.6667, 0.3552], ["C", 0.8333, 0.0, 0.3552], ["C", 0.6667, 0.1667, 0.3552], ["C", 0.8333, 0.5, 0.3552], ["C", 0.0, 0.8333, 0.3552], ["C", 0.0, 0.3333, 0.3552], ["H", 0.1667, 0.6667, 0.3325], ["H", 0.3333, 0.0, 0.3325], ["H", 0.1667, 0.1667, 0.3325], ["H", 0.3333, 0.5, 0.3325], ["H", 0.5, 0.8333, 0.3325], ["H", 0.5, 0.3333, 0.3325], ["H", 0.6667, 0.6667, 0.3325], ["H", 0.8333, 0.0, 0.3325], ["H", 0.6667, 0.1667, 0.3325], ["H", 0.8333, 0.5, 0.3325], ["H", 0.0, 0.8333, 0.3325], ["H", 0.0, 0.3333, 0.3325], ["Si", 0.0032, 0.4981, 0.9991], ["Si", 0.1608, 0.8306, 0.9971], ["Si", 0.999, 0.0117, 0.9993], ["Si", 0.1735, 0.345, 0.0013], ["Si", 0.3386, 0.6731, 0.0015], ["Si", 0.3359, 0.1783, 0.9993], ["Si", 0.5028, 0.5076, 0.0006], ["Si", 0.6671, 0.8356, 0.001], ["Si", 0.504, 0.0069, 0.9993], ["Si", 0.6674, 0.3375, 0.0012], ["Si", 0.835, 0.6691, 0.9993], ["Si", 0.8307, 0.1666, 0.0022], ["C", 0.1672, 0.6687, 0.0123], ["C", 0.3312, 0.0027, 0.0103], ["C", 0.1685, 0.1733, 0.013], ["C", 0.3382, 0.5071, 0.0151], ["C", 0.5029, 0.841, 0.014], ["C", 0.502, 0.3399, 0.0138], ["C", 0.6707, 0.6702, 0.0138], ["C", 0.8318, 0.001, 0.0144], ["C", 0.6665, 0.1708, 0.0144], ["C", 0.8381, 0.5035, 0.0126], ["C", 0.0007, 0.8402, 0.0115], ["C", 0.0007, 0.334, 0.0139], ["Si", 0.1664, 0.6671, 0.0531], ["Si", 0.3324, 0.0, 0.0524], ["Si", 0.167, 0.1676, 0.0534], ["Si", 0.3343, 0.5011, 0.0543], ["Si", 0.5006, 0.835, 0.0538], ["Si", 0.5001, 0.3345, 0.0537], ["Si", 0.6675, 0.6671, 0.0537], ["Si", 0.833, 0.9995, 0.0541], ["Si", 0.6663, 0.167, 0.054], ["Si", 0.8345, 0.5007, 0.0532], ["Si", 0.0002, 0.8348, 0.0527], ["Si", 0.0002, 0.3338, 0.0539], ["C", 0.1667, 0.5, 0.0668], ["C", 0.3333, 0.8333, 0.0668], ["C", 0.1667, 1.0, 0.0668], ["C", 0.3333, 0.3333, 0.0668], ["C", 0.5, 0.6667, 0.0668], ["C", 0.5, 0.1667, 0.0668], ["C", 0.6667, 0.5, 0.0668], ["C", 0.8333, 0.8333, 0.0668], ["C", 0.6667, 1.0, 0.0668], ["C", 0.8333, 0.3333, 0.0668], ["C", 0.0, 0.6667, 0.0668], ["C", 0.0, 0.1667, 0.0668], ["Si", 0.1667, 0.5, 0.1071], ["Si", 0.3333, 0.8333, 0.1071], ["Si", 0.1667, 1.0, 0.1071], ["Si", 0.3333, 0.3333, 0.1071], ["Si", 0.5, 0.6667, 0.1071], ["Si", 0.5, 0.1667, 0.1071], ["Si", 0.6667, 0.5, 0.1071], ["Si", 0.8333, 0.8333, 0.1071], ["Si", 0.6667, 1.0, 0.1071], ["Si", 0.8333, 0.3333, 0.1071], ["Si", 0.0, 0.6667, 0.1071], ["Si", 0.0, 0.1667, 0.1071], ["C", 0.1667, 0.6667, 0.1205], ["C", 0.3333, 0.0, 0.1205], ["C", 0.1667, 0.1667, 0.1205], ["C", 0.3333, 0.5, 0.1205], ["C", 0.5, 0.8333, 0.1205], ["C", 0.5, 0.3333, 0.1205], ["C", 0.6667, 0.6667, 0.1205], ["C", 0.8333, 0.0, 0.1205], ["C", 0.6667, 0.1667, 0.1205], ["C", 0.8333, 0.5, 0.1205], ["C", 0.0, 0.8333, 0.1205], ["C", 0.0, 0.3333, 0.1205], ["Si", 0.1667, 0.6667, 0.1607], ["Si", 0.3333, 0.0, 0.1607], ["Si", 0.1667, 0.1667, 0.1607], ["Si", 0.3333, 0.5, 0.1607], ["Si", 0.5, 0.8333, 0.1607], ["Si", 0.5, 0.3333, 0.1607], ["Si", 0.6667, 0.6667, 0.1607], ["Si", 0.8333, 0.0, 0.1607], ["Si", 0.6667, 0.1667, 0.1607], ["Si", 0.8333, 0.5, 0.1607], ["Si", 0.0, 0.8333, 0.1607], ["Si", 0.0, 0.3333, 0.1607], ["C", 1.0, 0.5, 0.1739], ["C", 0.1667, 0.8333, 0.1739], ["C", 0.0, 0.0, 0.1739], ["C", 0.1667, 0.3333, 0.1739], ["C", 0.3333, 0.6667, 0.1739], ["C", 0.3333, 0.1667, 0.1739], ["C", 0.5, 0.5, 0.1739], ["C", 0.6667, 0.8333, 0.1739], ["C", 0.5, 1.0, 0.1739], ["C", 0.6667, 0.3333, 0.1739], ["C", 0.8333, 0.6667, 0.1739], ["C", 0.8333, 0.1667, 0.1739], ["Si", 1.0, 0.5, 0.2142], ["Si", 0.1667, 0.8333, 0.2142], ["Si", 0.0, 0.0, 0.2142], ["Si", 0.1667, 0.3333, 0.2142], ["Si", 0.3333, 0.6667, 0.2142], ["Si", 0.3333, 0.1667, 0.2142], ["Si", 0.5, 0.5, 0.2142], ["Si", 0.6667, 0.8333, 0.2142], ["Si", 0.5, 1.0, 0.2142], ["Si", 0.6667, 0.3333, 0.2142], ["Si", 0.8333, 0.6667, 0.2142], ["Si", 0.8333, 0.1667, 0.2142], ["C", 0.1667, 0.6667, 0.2276], ["C", 0.3333, 0.0, 0.2276], ["C", 0.1667, 0.1667, 0.2276], ["C", 0.3333, 0.5, 0.2276], ["C", 0.5, 0.8333, 0.2276], ["C", 0.5, 0.3333, 0.2276], ["C", 0.6667, 0.6667, 0.2276], ["C", 0.8333, 0.0, 0.2276], ["C", 0.6667, 0.1667, 0.2276], ["C", 0.8333, 0.5, 0.2276], ["C", 0.0, 0.8333, 0.2276], ["C", 0.0, 0.3333, 0.2276], ["H", 0.1667, 0.6667, 0.2504], ["H", 0.3333, 0.0, 0.2504], ["H", 0.1667, 0.1667, 0.2504], ["H", 0.3333, 0.5, 0.2504], ["H", 0.5, 0.8333, 0.2504], ["H", 0.5, 0.3333, 0.2504], ["H", 0.6667, 0.6667, 0.2504], ["H", 0.8333, 0.0, 0.2504], ["H", 0.6667, 0.1667, 0.2504], ["H", 0.8333, 0.5, 0.2504], ["H", 0.0, 0.8333, 0.2504], ["H", 0.0, 0.3333, 0.2504], ["Si", 0.5795, 0.2755, 0.7364], ["Si", 0.8547, 0.986, 0.7215], ["Ge", 0.5252, 0.7651, 0.7458], ["O", 0.3477, 0.2183, 0.9656], ["O", 0.9883, 0.0434, 0.9653], ["Ge", 0.8239, 0.1457, 0.6528], ["O", 0.4587, 0.1622, 0.9225], ["O", 0.5206, 0.0228, 0.9643], ["Ge", 0.6652, 0.5949, 0.7342], ["O", 0.2253, 0.9323, 0.8931], ["O", 0.6541, 0.6418, 0.6624], ["O", 0.7328, 0.3006, 0.7499], ["O", 0.4034, 0.9856, 0.7889], ["O", 0.7846, 0.9419, 0.8059], ["O", 0.2032, 0.4885, 0.6603], ["O", 0.0136, 0.0161, 0.8784], ["O", 0.5379, 0.1402, 0.7146], ["O", 0.6463, 0.7945, 0.6161], ["O", 0.6495, 0.8179, 0.9661], ["O", 0.9378, 0.0627, 0.7515], ["O", 0.2403, 0.7518, 0.817], ["Si", 0.7451, 0.2308, 0.8879], ["O", 0.3647, 0.1942, 0.8122], ["O", 0.524, 0.8787, 0.8246], ["O", 0.8322, 0.1785, 0.6167], ["O", 0.1987, 0.5482, 0.9206], ["O", 0.3471, 0.1841, 0.6165], ["O", 0.005, 0.2168, 0.6636], ["O", 0.4856, 0.6782, 0.9193], ["O", 0.7855, 0.6389, 0.8714], ["O", 0.9385, 0.5862, 0.9127], ["Si", 0.1645, 0.3262, 0.6509], ["Si", 0.1994, 0.6045, 0.6385], ["O", 0.7495, 0.6132, 0.767], ["O", 0.9362, 0.79, 0.6615], ["O", 0.6592, 0.3326, 0.9667], ["Si", 0.8294, 0.5944, 0.7941], ["Si", 0.6633, 0.8605, 0.8311], ["O", 0.8703, 0.1999, 0.8758], ["Si", 0.1064, 0.4271, 0.9443], ["O", 0.4595, 0.2223, 0.7612], ["Si", 0.886, 0.567, 0.8792], ["O", 0.7281, 0.2248, 0.6655], ["O", 0.1684, 0.3303, 0.6167], ["Ge", 0.4006, 0.9625, 0.8818], ["O", 0.5237, 0.4464, 0.8609], ["Ge", 0.0982, 0.7762, 0.8292], ["O", 0.1355, 0.8021, 0.9622], ["O", 0.6346, 0.2357, 0.802], ["O", 0.7542, 0.2531, 0.9223], ["Ge", 0.9766, 0.7139, 0.9399], ["O", 0.2489, 0.7545, 0.6559], ["O", 0.7709, 0.9634, 0.6578], ["Ge", 0.9309, 0.9511, 0.6594], ["Ge", 0.6044, 0.1845, 0.9441], ["Ge", 0.8627, 0.0355, 0.8839], ["O", 0.7242, 0.9151, 0.8625], ["Si", 0.3759, 0.384, 0.8783], ["O", 0.305, 0.027, 0.6601], ["Si", 0.3971, 0.8402, 0.8011], ["O", 0.5044, 0.5343, 0.966], ["O", 0.2642, 0.2627, 0.6628], ["O", 0.3616, 0.7804, 0.8853], ["O", 0.8172, 0.0026, 0.9202], ["O", 0.6177, 0.6918, 0.8328], ["Ge", 0.6106, 0.0332, 0.7238], ["Si", 0.7826, 0.3116, 0.7832], ["Si", 0.6855, 0.341, 0.6526], ["O", 0.0459, 0.5294, 0.6197], ["O", 0.8057, 0.6697, 0.7091], ["Si", 0.9125, 0.1136, 0.945], ["O", 0.7788, 0.0784, 0.709], ["O", 0.4534, 0.9732, 0.6195], ["O", 0.4193, 0.7445, 0.7763], ["O", 0.1914, 0.3808, 0.9674], ["O", 0.2786, 0.2226, 0.8634], ["Si", 0.1035, 0.9769, 0.9016], ["O", 0.7186, 0.8296, 0.7336], ["O", 0.4983, 0.5909, 0.7398], ["O", 0.4089, 0.0584, 0.851], ["O", 0.6464, 0.0038, 0.7607], ["O", 0.5039, 0.5081, 0.6158], ["O", 0.5228, 0.2949, 0.6621], ["O", 0.7908, 0.6548, 0.6157], ["O", 0.5923, 0.4144, 0.7213], ["Si", 0.3603, 0.1949, 0.6508], ["O", 0.7874, 0.3895, 0.8744], ["Si", 0.4654, 0.158, 0.792], ["O", 0.9641, 0.989, 0.6973], ["Si", 0.3406, 0.6312, 0.8997], ["O", 0.7163, 0.5249, 0.8202], ["O", 0.5906, 0.0729, 0.8867], ["Si", 0.3481, 0.2203, 0.9312], ["O", 0.3959, 0.3651, 0.9124], ["O", 0.4778, 0.8507, 0.719], ["O", 0.1839, 0.1144, 0.9224], ["O", 0.1698, 0.8533, 0.6156], ["O", 0.8189, 0.1517, 0.9677], ["Ge", 0.8182, 0.0588, 0.7775], ["Si", 0.3003, 0.9055, 0.6386], ["O", 0.8779, 0.2341, 0.7891], ["Si", 0.5042, 0.6775, 0.9531], ["O", 0.3291, 0.655, 0.6154], ["Si", 0.8004, 0.6456, 0.6754], ["O", 0.0166, 0.486, 0.964], ["O", 0.0007, 0.0061, 0.6229], ["O", 0.9698, 0.7454, 0.8031], ["O", 0.3254, 0.5066, 0.8772], ["O", 0.3637, 0.6803, 0.9671], ["O", 0.976, 0.848, 0.9196], ["O", 0.1445, 0.957, 0.8365], ["O", 0.0148, 0.2689, 0.9293], ["O", 0.8345, 0.659, 0.9645], ["Si", 0.6447, 0.651, 0.6284], ["O", 0.7977, 0.4981, 0.6659], ["Si", 0.6616, 0.5804, 0.8466], ["Si", 0.2937, 0.1096, 0.8416], ["O", 0.8866, 0.4805, 0.7895], ["O", 0.683, 0.34, 0.6182], ["O", 0.0256, 0.6507, 0.8577]]}, "structure_after_r2scan": {"lattice_angstrom": [[9.228, 5.328, 0.0], [-9.228, 5.328, 0.0], [0.0, 0.0, 47.021]], "sites_fractional": [["Si", 0.0083, 0.5047, 0.5845], ["Si", 0.1645, 0.8352, 0.5812], ["Si", 0.9978, 0.9974, 0.5869], ["Si", 0.1645, 0.3296, 0.5824], ["Si", 0.3326, 0.6633, 0.581], ["Si", 0.3346, 0.1685, 0.5821], ["Si", 0.4968, 0.4966, 0.5807], ["Si", 0.6618, 0.8268, 0.5818], ["Si", 0.4894, 0.9931, 0.5842], ["Si", 0.6688, 0.3322, 0.5835], ["Si", 0.8267, 0.6628, 0.5816], ["Si", 0.8308, 0.1651, 0.5828], ["C", 0.1677, 0.6687, 0.5688], ["C", 0.3317, 0.0011, 0.5687], ["C", 0.1633, 0.1621, 0.5705], ["C", 0.3301, 0.4955, 0.5685], ["C", 0.4984, 0.8328, 0.5696], ["C", 0.5024, 0.3327, 0.5692], ["C", 0.6629, 0.6634, 0.5672], ["C", 0.8323, 0.9973, 0.5712], ["C", 0.6611, 0.1614, 0.5707], ["C", 0.8369, 0.4992, 0.5707], ["C", 0.9953, 0.8321, 0.5704], ["C", 0.999, 0.3335, 0.5701], ["Si", 0.1664, 0.6667, 0.5291], ["Si", 0.3336, 0.0005, 0.5291], ["Si", 0.1652, 0.1648, 0.5298], ["Si", 0.3326, 0.4989, 0.5288], ["Si", 0.4998, 0.8338, 0.5293], ["Si", 0.5008, 0.3332, 0.5292], ["Si", 0.6659, 0.6661, 0.5283], ["Si", 0.8338, 0.9993, 0.5301], ["Si", 0.6648, 0.1651, 0.5299], ["Si", 0.8345, 0.4997, 0.5298], ["Si", 0.9989, 0.8338, 0.5297], ["Si", 0.9999, 0.3339, 0.5297], ["C", 0.1667, 0.5, 0.516], ["C", 0.3333, 0.8333, 0.516], ["C", 0.1667, 1.0, 0.516], ["C", 0.3333, 0.3333, 0.516], ["C", 0.5, 0.6667, 0.516], ["C", 0.5, 0.1667, 0.516], ["C", 0.6667, 0.5, 0.516], ["C", 0.8333, 0.8333, 0.516], ["C", 0.6667, 1.0, 0.516], ["C", 0.8333, 0.3333, 0.516], ["C", 0.0, 0.6667, 0.516], ["C", 0.0, 0.1667, 0.516], ["Si", 0.1667, 0.5, 0.4757], ["Si", 0.3333, 0.8333, 0.4757], ["Si", 0.1667, 1.0, 0.4757], ["Si", 0.3333, 0.3333, 0.4757], ["Si", 0.5, 0.6667, 0.4757], ["Si", 0.5, 0.1667, 0.4757], ["Si", 0.6667, 0.5, 0.4757], ["Si", 0.8333, 0.8333, 0.4757], ["Si", 0.6667, 1.0, 0.4757], ["Si", 0.8333, 0.3333, 0.4757], ["Si", 0.0, 0.6667, 0.4757], ["Si", 0.0, 0.1667, 0.4757], ["C", 0.1667, 0.6667, 0.4623], ["C", 0.3333, 0.0, 0.4623], ["C", 0.1667, 0.1667, 0.4623], ["C", 0.3333, 0.5, 0.4623], ["C", 0.5, 0.8333, 0.4623], ["C", 0.5, 0.3333, 0.4623], ["C", 0.6667, 0.6667, 0.4623], ["C", 0.8333, 0.0, 0.4623], ["C", 0.6667, 0.1667, 0.4623], ["C", 0.8333, 0.5, 0.4623], ["C", 0.0, 0.8333, 0.4623], ["C", 0.0, 0.3333, 0.4623], ["Si", 0.1667, 0.6667, 0.4222], ["Si", 0.3333, 0.0, 0.4222], ["Si", 0.1667, 0.1667, 0.4222], ["Si", 0.3333, 0.5, 0.4222], ["Si", 0.5, 0.8333, 0.4222], ["Si", 0.5, 0.3333, 0.4222], ["Si", 0.6667, 0.6667, 0.4222], ["Si", 0.8333, 0.0, 0.4222], ["Si", 0.6667, 0.1667, 0.4222], ["Si", 0.8333, 0.5, 0.4222], ["Si", 0.0, 0.8333, 0.4222], ["Si", 0.0, 0.3333, 0.4222], ["C", 1.0, 0.5, 0.4089], ["C", 0.1667, 0.8333, 0.4089], ["C", 0.0, 0.0, 0.4089], ["C", 0.1667, 0.3333, 0.4089], ["C", 0.3333, 0.6667, 0.4089], ["C", 0.3333, 0.1667, 0.4089], ["C", 0.5, 0.5, 0.4089], ["C", 0.6667, 0.8333, 0.4089], ["C", 0.5, 1.0, 0.4089], ["C", 0.6667, 0.3333, 0.4089], ["C", 0.8333, 0.6667, 0.4089], ["C", 0.8333, 0.1667, 0.4089], ["Si", 1.0, 0.5, 0.3686], ["Si", 0.1667, 0.8333, 0.3686], ["Si", 0.0, 0.0, 0.3686], ["Si", 0.1667, 0.3333, 0.3686], ["Si", 0.3333, 0.6667, 0.3686], ["Si", 0.3333, 0.1667, 0.3686], ["Si", 0.5, 0.5, 0.3686], ["Si", 0.6667, 0.8333, 0.3686], ["Si", 0.5, 1.0, 0.3686], ["Si", 0.6667, 0.3333, 0.3686], ["Si", 0.8333, 0.6667, 0.3686], ["Si", 0.8333, 0.1667, 0.3686], ["C", 0.1667, 0.6667, 0.3552], ["C", 0.3333, 0.0, 0.3552], ["C", 0.1667, 0.1667, 0.3552], ["C", 0.3333, 0.5, 0.3552], ["C", 0.5, 0.8333, 0.3552], ["C", 0.5, 0.3333, 0.3552], ["C", 0.6667, 0.6667, 0.3552], ["C", 0.8333, 0.0, 0.3552], ["C", 0.6667, 0.1667, 0.3552], ["C", 0.8333, 0.5, 0.3552], ["C", 0.0, 0.8333, 0.3552], ["C", 0.0, 0.3333, 0.3552], ["H", 0.1667, 0.6667, 0.3325], ["H", 0.3333, 0.0, 0.3325], ["H", 0.1667, 0.1667, 0.3325], ["H", 0.3333, 0.5, 0.3325], ["H", 0.5, 0.8333, 0.3325], ["H", 0.5, 0.3333, 0.3325], ["H", 0.6667, 0.6667, 0.3325], ["H", 0.8333, 0.0, 0.3325], ["H", 0.6667, 0.1667, 0.3325], ["H", 0.8333, 0.5, 0.3325], ["H", 0.0, 0.8333, 0.3325], ["H", 0.0, 0.3333, 0.3325], ["Si", 0.0029, 0.4952, 0.999], ["Si", 0.1605, 0.8278, 0.9971], ["Si", 0.9984, 0.0077, 0.9994], ["Si", 0.1728, 0.3416, 0.0014], ["Si", 0.3378, 0.6702, 0.0013], ["Si", 0.3355, 0.1747, 0.9994], ["Si", 0.502, 0.5044, 0.0007], ["Si", 0.6662, 0.8325, 0.0009], ["Si", 0.5034, 0.0034, 0.9995], ["Si", 0.6671, 0.3345, 0.001], ["Si", 0.8342, 0.6661, 0.9993], ["Si", 0.8306, 0.1635, 0.0021], ["C", 0.1669, 0.6663, 0.0122], ["C", 0.3309, 0.0001, 0.0103], ["C", 0.1682, 0.1704, 0.0129], ["C", 0.3373, 0.5043, 0.0151], ["C", 0.502, 0.838, 0.014], ["C", 0.5018, 0.3372, 0.0136], ["C", 0.6702, 0.6677, 0.0137], ["C", 0.8314, 0.9981, 0.0143], ["C", 0.6666, 0.1683, 0.0142], ["C", 0.8375, 0.5007, 0.0124], ["C", 0.0002, 0.8375, 0.0115], ["C", 0.0, 0.3313, 0.0138], ["Si", 0.1665, 0.6665, 0.053], ["Si", 0.3322, 0.9994, 0.0524], ["Si", 0.1669, 0.1671, 0.0533], ["Si", 0.3342, 0.5006, 0.0542], ["Si", 0.5005, 0.8345, 0.0537], ["Si", 0.5001, 0.3343, 0.0536], ["Si", 0.6676, 0.6667, 0.0536], ["Si", 0.8327, 0.9989, 0.054], ["Si", 0.6664, 0.1666, 0.0539], ["Si", 0.8344, 0.5, 0.0531], ["Si", 0.0001, 0.8344, 0.0526], ["Si", 0.9999, 0.3332, 0.0537], ["C", 0.1667, 0.5, 0.0668], ["C", 0.3333, 0.8333, 0.0668], ["C", 0.1667, 1.0, 0.0668], ["C", 0.3333, 0.3333, 0.0668], ["C", 0.5, 0.6667, 0.0668], ["C", 0.5, 0.1667, 0.0668], ["C", 0.6667, 0.5, 0.0668], ["C", 0.8333, 0.8333, 0.0668], ["C", 0.6667, 1.0, 0.0668], ["C", 0.8333, 0.3333, 0.0668], ["C", 0.0, 0.6667, 0.0668], ["C", 0.0, 0.1667, 0.0668], ["Si", 0.1667, 0.5, 0.1071], ["Si", 0.3333, 0.8333, 0.1071], ["Si", 0.1667, 1.0, 0.1071], ["Si", 0.3333, 0.3333, 0.1071], ["Si", 0.5, 0.6667, 0.1071], ["Si", 0.5, 0.1667, 0.1071], ["Si", 0.6667, 0.5, 0.1071], ["Si", 0.8333, 0.8333, 0.1071], ["Si", 0.6667, 1.0, 0.1071], ["Si", 0.8333, 0.3333, 0.1071], ["Si", 0.0, 0.6667, 0.1071], ["Si", 0.0, 0.1667, 0.1071], ["C", 0.1667, 0.6667, 0.1205], ["C", 0.3333, 0.0, 0.1205], ["C", 0.1667, 0.1667, 0.1205], ["C", 0.3333, 0.5, 0.1205], ["C", 0.5, 0.8333, 0.1205], ["C", 0.5, 0.3333, 0.1205], ["C", 0.6667, 0.6667, 0.1205], ["C", 0.8333, 0.0, 0.1205], ["C", 0.6667, 0.1667, 0.1205], ["C", 0.8333, 0.5, 0.1205], ["C", 0.0, 0.8333, 0.1205], ["C", 0.0, 0.3333, 0.1205], ["Si", 0.1667, 0.6667, 0.1607], ["Si", 0.3333, 0.0, 0.1607], ["Si", 0.1667, 0.1667, 0.1607], ["Si", 0.3333, 0.5, 0.1607], ["Si", 0.5, 0.8333, 0.1607], ["Si", 0.5, 0.3333, 0.1607], ["Si", 0.6667, 0.6667, 0.1607], ["Si", 0.8333, 0.0, 0.1607], ["Si", 0.6667, 0.1667, 0.1607], ["Si", 0.8333, 0.5, 0.1607], ["Si", 0.0, 0.8333, 0.1607], ["Si", 0.0, 0.3333, 0.1607], ["C", 1.0, 0.5, 0.1739], ["C", 0.1667, 0.8333, 0.1739], ["C", 0.0, 0.0, 0.1739], ["C", 0.1667, 0.3333, 0.1739], ["C", 0.3333, 0.6667, 0.1739], ["C", 0.3333, 0.1667, 0.1739], ["C", 0.5, 0.5, 0.1739], ["C", 0.6667, 0.8333, 0.1739], ["C", 0.5, 1.0, 0.1739], ["C", 0.6667, 0.3333, 0.1739], ["C", 0.8333, 0.6667, 0.1739], ["C", 0.8333, 0.1667, 0.1739], ["Si", 1.0, 0.5, 0.2142], ["Si", 0.1667, 0.8333, 0.2142], ["Si", 0.0, 0.0, 0.2142], ["Si", 0.1667, 0.3333, 0.2142], ["Si", 0.3333, 0.6667, 0.2142], ["Si", 0.3333, 0.1667, 0.2142], ["Si", 0.5, 0.5, 0.2142], ["Si", 0.6667, 0.8333, 0.2142], ["Si", 0.5, 1.0, 0.2142], ["Si", 0.6667, 0.3333, 0.2142], ["Si", 0.8333, 0.6667, 0.2142], ["Si", 0.8333, 0.1667, 0.2142], ["C", 0.1667, 0.6667, 0.2276], ["C", 0.3333, 0.0, 0.2276], ["C", 0.1667, 0.1667, 0.2276], ["C", 0.3333, 0.5, 0.2276], ["C", 0.5, 0.8333, 0.2276], ["C", 0.5, 0.3333, 0.2276], ["C", 0.6667, 0.6667, 0.2276], ["C", 0.8333, 0.0, 0.2276], ["C", 0.6667, 0.1667, 0.2276], ["C", 0.8333, 0.5, 0.2276], ["C", 0.0, 0.8333, 0.2276], ["C", 0.0, 0.3333, 0.2276], ["H", 0.1667, 0.6667, 0.2504], ["H", 0.3333, 0.0, 0.2504], ["H", 0.1667, 0.1667, 0.2504], ["H", 0.3333, 0.5, 0.2504], ["H", 0.5, 0.8333, 0.2504], ["H", 0.5, 0.3333, 0.2504], ["H", 0.6667, 0.6667, 0.2504], ["H", 0.8333, 0.0, 0.2504], ["H", 0.6667, 0.1667, 0.2504], ["H", 0.8333, 0.5, 0.2504], ["H", 0.0, 0.8333, 0.2504], ["H", 0.0, 0.3333, 0.2504], ["Si", 0.5791, 0.2569, 0.7366], ["Si", 0.856, 0.9746, 0.7213], ["Ge", 0.5277, 0.7494, 0.7462], ["O", 0.3476, 0.2113, 0.9655], ["O", 0.9868, 0.0357, 0.9652], ["Ge", 0.8242, 0.14, 0.6528], ["O", 0.4594, 0.1535, 0.9224], ["O", 0.5199, 0.0162, 0.9645], ["Ge", 0.6685, 0.5776, 0.7342], ["O", 0.225, 0.92, 0.8932], ["O", 0.6563, 0.639, 0.6622], ["O", 0.7304, 0.2808, 0.7507], ["O", 0.3994, 0.9661, 0.7886], ["O", 0.7814, 0.9194, 0.8052], ["O", 0.204, 0.4868, 0.6602], ["O", 0.0153, 0.0073, 0.8785], ["O", 0.5362, 0.1215, 0.7149], ["O", 0.6455, 0.792, 0.616], ["O", 0.6475, 0.8131, 0.966], ["O", 0.938, 0.051, 0.7514], ["O", 0.2396, 0.7344, 0.8174], ["Si", 0.744, 0.2176, 0.8879], ["O", 0.358, 0.1736, 0.8116], ["O", 0.5244, 0.8635, 0.8241], ["O", 0.8339, 0.1751, 0.6169], ["O", 0.1977, 0.5363, 0.92], ["O", 0.3484, 0.1837, 0.6164], ["O", 0.0047, 0.2156, 0.664], ["O", 0.4843, 0.668, 0.9192], ["O", 0.786, 0.6248, 0.8711], ["O", 0.9373, 0.5744, 0.9132], ["Si", 0.1637, 0.324, 0.6509], ["Si", 0.1995, 0.6023, 0.6383], ["O", 0.758, 0.5998, 0.7664], ["O", 0.938, 0.784, 0.6614], ["O", 0.6596, 0.3269, 0.9664], ["Si", 0.83, 0.577, 0.7944], ["Si", 0.6626, 0.8444, 0.831], ["O", 0.8698, 0.188, 0.8756], ["Si", 0.1039, 0.419, 0.9442], ["O", 0.4578, 0.2041, 0.7612], ["Si", 0.886, 0.5535, 0.8797], ["O", 0.7257, 0.2171, 0.6652], ["O", 0.1657, 0.3263, 0.6168], ["Ge", 0.3997, 0.9498, 0.8818], ["O", 0.5235, 0.4298, 0.8611], ["Ge", 0.0986, 0.7596, 0.8299], ["O", 0.1345, 0.7974, 0.9622], ["O", 0.629, 0.2158, 0.8024], ["O", 0.7517, 0.2395, 0.9222], ["Ge", 0.9755, 0.7044, 0.9402], ["O", 0.2493, 0.7525, 0.6557], ["O", 0.7727, 0.9581, 0.6577], ["Ge", 0.9322, 0.9447, 0.6589], ["Ge", 0.6043, 0.1772, 0.9444], ["Ge", 0.863, 0.0242, 0.8839], ["O", 0.7268, 0.9046, 0.862], ["Si", 0.3743, 0.3704, 0.878], ["O", 0.3028, 0.024, 0.6596], ["Si", 0.395, 0.8219, 0.801], ["O", 0.503, 0.5293, 0.966], ["O", 0.2641, 0.2604, 0.6626], ["O", 0.3608, 0.7678, 0.8849], ["O", 0.8177, 0.9936, 0.9201], ["O", 0.6142, 0.6757, 0.8338], ["Ge", 0.6072, 0.0129, 0.7238], ["Si", 0.7783, 0.2912, 0.784], ["Si", 0.6841, 0.3339, 0.6522], ["O", 0.0462, 0.5273, 0.6195], ["O", 0.8049, 0.6549, 0.7085], ["Si", 0.9109, 0.1055, 0.9451], ["O", 0.777, 0.0652, 0.7092], ["O", 0.4521, 0.9705, 0.6193], ["O", 0.4158, 0.7258, 0.7761], ["O", 0.1892, 0.3748, 0.9673], ["O", 0.2777, 0.2091, 0.8629], ["Si", 0.103, 0.9646, 0.9016], ["O", 0.7215, 0.8171, 0.7333], ["O", 0.5043, 0.5762, 0.741], ["O", 0.4057, 0.0426, 0.8508], ["O", 0.643, 0.9833, 0.7608], ["O", 0.5046, 0.5061, 0.6158], ["O", 0.5223, 0.2898, 0.6622], ["O", 0.7909, 0.6537, 0.6156], ["O", 0.5953, 0.3974, 0.7216], ["Si", 0.3597, 0.1921, 0.6505], ["O", 0.787, 0.3767, 0.8746], ["Si", 0.4606, 0.1382, 0.7919], ["O", 0.9661, 0.9823, 0.6969], ["Si", 0.3401, 0.6188, 0.8994], ["O", 0.7123, 0.5105, 0.8197], ["O", 0.59, 0.0609, 0.8858], ["Si", 0.3471, 0.2091, 0.9313], ["O", 0.3917, 0.3516, 0.9121], ["O", 0.4768, 0.83, 0.7189], ["O", 0.1833, 0.1, 0.9227], ["O", 0.1689, 0.8509, 0.6155], ["O", 0.818, 0.1449, 0.9675], ["Ge", 0.8161, 0.0399, 0.7775], ["Si", 0.2996, 0.9026, 0.6383], ["O", 0.8718, 0.2124, 0.79], ["Si", 0.5029, 0.672, 0.9531], ["O", 0.3287, 0.6522, 0.6153], ["Si", 0.8013, 0.6387, 0.6747], ["O", 0.0161, 0.4813, 0.9637], ["O", 0.0016, 0.0022, 0.6227], ["O", 0.9708, 0.7265, 0.8036], ["O", 0.3266, 0.4952, 0.8767], ["O", 0.3628, 0.6757, 0.9668], ["O", 0.973, 0.8338, 0.9186], ["O", 0.1412, 0.9392, 0.8371], ["O", 0.0131, 0.2606, 0.9292], ["O", 0.8334, 0.6542, 0.9644], ["Si", 0.645, 0.6492, 0.6283], ["O", 0.7986, 0.4919, 0.6648], ["Si", 0.6604, 0.5644, 0.8467], ["Si", 0.2903, 0.0934, 0.8415], ["O", 0.8829, 0.4596, 0.7906], ["O", 0.6809, 0.3339, 0.6179], ["O", 0.0264, 0.635, 0.8584]]}, "definitions": "The barrier for holes is the channel's valence edge less the insulator's, and that for electrons is the insulator's conduction edge less the channel's. By our own rule, the glass's valence edge passes over one filled level for every 20 anions, which in oxides usually puts it 0.2 to 0.7 eV under the highest, and with nitrogen can put it further. Its conduction edge passes over up to as many empty levels that are spread over fewer than ten atoms.", "run_times": ["r²SCAN and HSE06 on the channel's crystal (8 atoms): 8 s on 16 vCPUs (Intel Xeon).", "melt, quench and vibrations of the glass with PET-MAD, 6 runs (120 atoms): 1,180 to 2,224 s each on 4 vCPUs (AMD EPYC, Intel Xeon).", "r²SCAN relaxation of the glass in the DFT code, 6 runs (120 atoms): 95 to 246 s each on 16 vCPUs (AMD EPYC, Intel Xeon).", "levels of the glass in the DFT code, once with HSE06 and twice with dielectric-dependent PBE0, 6 runs (120 atoms): 286 to 622 s each on 16 vCPUs (AMD EPYC).", "melt and quench of the insulator on the channel with PET-MAD, 10 runs (288 atoms): 823 to 2,573 s each on 16 vCPUs (AMD EPYC, Intel Xeon).", "r²SCAN relaxation of the stack in the DFT code, 10 runs (384 atoms): 162 to 491 s each on 16 vCPUs (AMD EPYC, Intel Xeon)."]}